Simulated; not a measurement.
{"formula": "BPO4", "space_group": "I-4", "property": "relaxed structure and ground state", "method": {"name": "optB86b-vdW", "program": "VASP 6.6.1", "in_general": "The crystal is relaxed with density functional theory in VASP, a plane-wave PAW code, using optB86b-vdW, a nonlocal van der Waals functional, with spin. DFT starts from a learned potential's guess (PET-MAD or PET-OMat) where that lies near the starting structure, and from the starting structure too where the guess goes far. A few collinear magnetic orders are tried wherever a moment survives, and the relaxation keeps the starting symmetry unless such an order lowers it. All this is at 0 K, for perfectly ordered crystals, without zero-point energy, spin–orbit coupling or a Hubbard U. VASP gives the energies, forces and stresses, and our own optimiser moves the atoms and the cell, with the stress corrected for the finite cutoff."}, "structure": {"cell": {"a": 4.324, "c": 6.691}, "sites": [["B", "2a", 0, 0, 0], ["P", "2c", 0, 0.5, 0.25], ["O", "8g", 0.1479, 0.2407, 0.1231]], "relaxed_in": "optB86b-vdW", "starting_structure": "a measured one from the Crystallography Open Database", "before_relaxation": {"space_group": "I-4", "cell": {"a": 4.332, "c": 6.64}, "sites": [["B", "2a", 0, 0, 0], ["P", "2c", 0, 0.5, 0.25], ["O", "8g", 0.138, 0.24, 0.119]]}}, "values": {"volume_Å3_per_atom": 10.42, "density_g_per_cm3": 2.81, "formation_energy_eV_per_atom": -2.393, "band_gap_eV": 7.37, "least_direct_gap_eV": 7.69, "magnetic_order": "none"}, "measured": ["Measured at an unlisted temperature: a = 4.332 Å and c = 6.640 Å (Zeitschrift für Physikalische Chemie, Abteilung B: Chemie der Elementarprozesse, Aufbau der Materie 24, 215, 1934; COD 1010299). Cells that old were often given in kX units, and so may be 0.2% too short. The relaxed volume is 0.4% larger. In the measured cell, the relaxed fractional coordinates put every atom within 0.06 Å of its measured place."], "notes_on_the_results": {"notes": ["Relaxed BPO₄: space group I-4, 6 atoms in the primitive cell, 10.42 Å³ per atom, 2.81 g/cm³", "Neighbours: B has 4 O at 1.47 Å. P has 4 O at 1.54 Å. O has 1 B at 1.47 Å and 1 P at 1.54 Å (B–O–P 130°).", "Formation energy: −2.393 eV per atom, from α-rhombohedral B (space group R-3m), black P (space group Cmce; measured enthalpies start from red P or else from white P, which lies higher) and O₂ molecules.", "Magnetism: no moments survive from a start with parallel spins.", "Band gap (optB86b-vdW): 7.37 eV, indirect, from the zone-boundary point k = (0.5, 0, 0.5) to Γ. The least direct gap is 7.69 eV, at Γ. Here k is in the reciprocal axes of the conventional cell."]}, "run_times": {"this_calculation": ["VASP, optB86b-vdW single point, 2 runs (6 atoms): 19 s (75 k-points, spin-polarised, light settings) and 23 s (300 k-points) on 16 vCPUs (Intel Xeon).", "The learned potential PET-OMat, finite-difference Hessian to precondition DFT's relaxation (6 atoms): 12 s on 4 vCPUs (AMD EPYC).", "VASP, optB86b-vdW relaxation (6 atoms, 75 k-points, 3 steps): 46 s on 16 vCPUs (AMD EPYC).", "VASP, optB86b-vdW single point with band energies (6 atoms, 144 k-points, bands at 169 k-points): 40 s on 16 vCPUs (AMD EPYC).", "Together these used 35 vCPU-minutes."]}}